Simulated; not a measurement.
{"series": "Ions by the loss of H from SiH2(NH2)ₙ, in the gas", "what_changes": "the number of NH2 ligands, n", "about": "These values are gathered from the members' own records, and the series may have further members that aren't given here. A pair of members is compared in the methods that have both. The methods disagree on it if two put it in opposite orders, each by more than any stated margin, and it's otherwise too close to tell if one is within that margin. Signs are counted likewise. A percentage is null where the mean size is within the margin. Agreement between methods doesn't show that they're right.", "quantities": [{"quantity": "the threshold at 0 K of dissociative attachment, with the electron on what is lost, in eV", "methods_and_checks": ["A threshold is the least energy that an electron has to bring for the parts at rest, with no barrier or resonance calculated, and a negative one means that the step gives out energy. Single points in PySCF, in a triple-zeta basis with diffuse functions (quadruple zeta for CCSD(T)), on ωB97X-D3(BJ) structures, with a shared spin–orbit shift and, unless the value is vertical, zero-point energy. A member may never have been made. Each ion has the lowest form that any start reached. Other isomers weren't searched for, and may lie lower. Thresholds of attachment aren't checked against measurements."], "members": [{"member": "e⁻ + SiH2 → SiH + H⁻", "ωB97M-V": 2.52, "PBE0-D3(BJ)": 2.5, "r²SCAN-D4": 2.43, "B2GP-PLYP-D3(BJ)": 2.63, "CCSD(T)": 2.52}, {"member": "e⁻ + SiH2(NH2) → SiH(NH2) + H⁻", "ωB97M-V": 1.29, "PBE0-D3(BJ)": 1.67, "r²SCAN-D4": 1.72, "B2GP-PLYP-D3(BJ)": 1.67, "CCSD(T)": 1.43}, {"member": "e⁻ + SiH2(NH2)2 → SiH(NH2)2 + H⁻", "ωB97M-V": 3.23, "PBE0-D3(BJ)": 3.16, "r²SCAN-D4": 3.07, "B2GP-PLYP-D3(BJ)": 3.37, "CCSD(T)": 3.26}], "agreement": {"margin": 0.05, "all methods": {"on_each_member's_sign": {"agree": 3, "disagree": 0}, "on_each_pair's_order": {"agree": 3, "disagree": 0}}, "PBE0-D3(BJ) against ωB97M-V": {"on_each_member's_sign": {"agree": 3, "disagree": 0}, "on_each_pair's_order": {"agree": 3, "disagree": 0}, "mean_difference": 0.0967, "mean_absolute_difference_as_percent_of_the_mean_size": 6.7, "mean_absolute_difference_in_changes_between_members_as_percent_of_their_mean_size": 23.2}, "r²SCAN-D4 against ωB97M-V": {"on_each_member's_sign": {"agree": 3, "disagree": 0}, "on_each_pair's_order": {"agree": 3, "disagree": 0}, "mean_difference": 0.06, "mean_absolute_difference_as_percent_of_the_mean_size": 9.7, "mean_absolute_difference_in_changes_between_members_as_percent_of_their_mean_size": 30.4}, "B2GP-PLYP-D3(BJ) against ωB97M-V": {"on_each_member's_sign": {"agree": 3, "disagree": 0}, "on_each_pair's_order": {"agree": 3, "disagree": 0}, "mean_difference": 0.21, "mean_absolute_difference_as_percent_of_the_mean_size": 8.9, "mean_absolute_difference_in_changes_between_members_as_percent_of_their_mean_size": 13.9}, "CCSD(T) against ωB97M-V": {"on_each_member's_sign": {"agree": 3, "disagree": 0}, "on_each_pair's_order": {"agree": 3, "disagree": 0}, "mean_difference": 0.0567, "mean_absolute_difference_as_percent_of_the_mean_size": 2.4, "mean_absolute_difference_in_changes_between_members_as_percent_of_their_mean_size": 7.2}}}, {"quantity": "the threshold at 0 K of dissociative ionisation, in eV", "methods_and_checks": ["A threshold is the least energy that an electron has to bring for the parts at rest, with no barrier or resonance calculated, and a negative one means that the step gives out energy. Single points in PySCF, in a triple-zeta basis with diffuse functions (quadruple zeta for CCSD(T)), on ωB97X-D3(BJ) structures, with a shared spin–orbit shift and, unless the value is vertical, zero-point energy. A member may never have been made. Each ion has the lowest form that any start reached. Other isomers weren't searched for, and may lie lower. The check that follows covers only the members that are marked as within it. On 16 measured thresholds of dissociative ionisation (of halomethanes, three hydrides and three carbonyls), ωB97M-V is off by a mean of 0.25 eV (2.1%), which passes the limit of 3% that was set beforehand, as do its trends."], "members": [{"member": "e⁻ + SiH2 → SiH⁺ + H + 2 e⁻", "ωB97M-V": 11.01, "PBE0-D3(BJ)": 11.16, "r²SCAN-D4": 11.31, "B2GP-PLYP-D3(BJ)": 11.01, "CCSD(T)": 11.16}, {"member": "e⁻ + SiH2(NH2) → SiH(NH2)⁺ + H + 2 e⁻", "ωB97M-V": 10.53, "PBE0-D3(BJ)": 10.58, "r²SCAN-D4": 10.63, "B2GP-PLYP-D3(BJ)": 10.51, "CCSD(T)": 10.64}, {"member": "e⁻ + SiH2(NH2)2 → SiH(NH2)2⁺ + H + 2 e⁻", "ωB97M-V": 9.72, "PBE0-D3(BJ)": 9.68, "r²SCAN-D4": 9.72, "B2GP-PLYP-D3(BJ)": 9.68, "CCSD(T)": 9.82}], "agreement": {"margin": 0.05, "all methods": {"on_each_member's_sign": {"agree": 3, "disagree": 0}, "on_each_pair's_order": {"agree": 3, "disagree": 0}}, "PBE0-D3(BJ) against ωB97M-V": {"on_each_member's_sign": {"agree": 3, "disagree": 0}, "on_each_pair's_order": {"agree": 3, "disagree": 0}, "mean_difference": 0.0533, "mean_absolute_difference_as_percent_of_the_mean_size": 0.8, "mean_absolute_difference_in_changes_between_members_as_percent_of_their_mean_size": 14.7}, "r²SCAN-D4 against ωB97M-V": {"on_each_member's_sign": {"agree": 3, "disagree": 0}, "on_each_pair's_order": {"agree": 3, "disagree": 0}, "mean_difference": 0.133, "mean_absolute_difference_as_percent_of_the_mean_size": 1.3, "mean_absolute_difference_in_changes_between_members_as_percent_of_their_mean_size": 23.3}, "B2GP-PLYP-D3(BJ) against ωB97M-V": {"on_each_member's_sign": {"agree": 3, "disagree": 0}, "on_each_pair's_order": {"agree": 3, "disagree": 0}, "mean_difference": -0.02, "mean_absolute_difference_as_percent_of_the_mean_size": 0.2, "mean_absolute_difference_in_changes_between_members_as_percent_of_their_mean_size": 3.1}, "CCSD(T) against ωB97M-V": {"on_each_member's_sign": {"agree": 3, "disagree": 0}, "on_each_pair's_order": {"agree": 3, "disagree": 0}, "mean_difference": 0.12, "mean_absolute_difference_as_percent_of_the_mean_size": 1.2, "mean_absolute_difference_in_changes_between_members_as_percent_of_their_mean_size": 3.9}}}, {"quantity": "the threshold at 0 K of dissociative attachment, with the electron on what remains, in eV", "methods_and_checks": ["A threshold is the least energy that an electron has to bring for the parts at rest, with no barrier or resonance calculated, and a negative one means that the step gives out energy. Single points in PySCF, in a triple-zeta basis with diffuse functions (quadruple zeta for CCSD(T)), on ωB97X-D3(BJ) structures, with a shared spin–orbit shift and, unless the value is vertical, zero-point energy. A member may never have been made. Each ion has the lowest form that any start reached. Other isomers weren't searched for, and may lie lower. Thresholds of attachment aren't checked against measurements."], "members": [{"member": "e⁻ + SiH2 → SiH⁻ + H", "ωB97M-V": 2.15, "PBE0-D3(BJ)": 1.74, "r²SCAN-D4": 1.65, "B2GP-PLYP-D3(BJ)": 2.0, "CCSD(T)": 2.0}, {"member": "e⁻ + SiH2(NH2) → SiH(NH2)⁻ + H", "ωB97M-V": 2.21, "PBE0-D3(BJ)": 2.19, "r²SCAN-D4": 2.25, "B2GP-PLYP-D3(BJ)": 2.28, "CCSD(T)": 2.22}, {"member": "e⁻ + SiH2(NH2)2 → SiH(NH2)2⁻ + H", "ωB97M-V": 3.12, "PBE0-D3(BJ)": 3.07, "r²SCAN-D4": 3.14, "B2GP-PLYP-D3(BJ)": 3.18, "CCSD(T)": 3.14}], "agreement": {"margin": 0.05, "all methods": {"on_each_member's_sign": {"agree": 3, "disagree": 0}, "on_each_pair's_order": {"agree": 3, "disagree": 0}}, "PBE0-D3(BJ) against ωB97M-V": {"on_each_member's_sign": {"agree": 3, "disagree": 0}, "on_each_pair's_order": {"agree": 3, "disagree": 0}, "mean_difference": -0.16, "mean_absolute_difference_as_percent_of_the_mean_size": 6.4, "mean_absolute_difference_in_changes_between_members_as_percent_of_their_mean_size": 40.2}, "r²SCAN-D4 against ωB97M-V": {"on_each_member's_sign": {"agree": 3, "disagree": 0}, "on_each_pair's_order": {"agree": 3, "disagree": 0}, "mean_difference": -0.147, "mean_absolute_difference_as_percent_of_the_mean_size": 7.5, "mean_absolute_difference_in_changes_between_members_as_percent_of_their_mean_size": 55.7}, "B2GP-PLYP-D3(BJ) against ωB97M-V": {"on_each_member's_sign": {"agree": 3, "disagree": 0}, "on_each_pair's_order": {"agree": 3, "disagree": 0}, "mean_difference": -0.00667, "mean_absolute_difference_as_percent_of_the_mean_size": 3.7, "mean_absolute_difference_in_changes_between_members_as_percent_of_their_mean_size": 22.7}, "CCSD(T) against ωB97M-V": {"on_each_member's_sign": {"agree": 3, "disagree": 0}, "on_each_pair's_order": {"agree": 3, "disagree": 0}, "mean_difference": -0.04, "mean_absolute_difference_as_percent_of_the_mean_size": 2.4, "mean_absolute_difference_in_changes_between_members_as_percent_of_their_mean_size": 17.5}}}]}